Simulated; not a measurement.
{"formula": "CuMn2Se4", "space_group": "Fd-3m", "property": "band gap", "method": {"name": "HSE06, without phonons or spin–orbit coupling", "program": "dft", "known_error": "In our tests HSE06 and r²SCAN disagreed on which magnets are half-metals, as on Co₂MnSi and Co₂FeSi, and we have no test of one spin's gap against measurement."}, "notes": ["HSE06 exaggerates a metal's splitting of the spins, and can make a half-metal of one that really has no such gap, or no moments.", "The calculation keeps the crystal's symmetry, so it could miss a gap that needs orbitals or charges to order, or atoms to pair.", "The remaining notes are on the crystal's structure and ground state.", "Without a U, r²SCAN can turn an insulating sulfide or selenide with moments into a metal, as r²SCAN did GaV₄S₈ in our tests, though most such metals had no gap in HSE06 either.", "r²SCAN can give a metal moments that are too large, or that the real one lacks, and can choose the wrong order."], "caution": "The crystal's structure or ground state is in some doubt; see the notes after the results.", "values": {"band_gap_eV": 0.0, "gap_of_one_spin_eV": 1.56}, "structure": {"origin_choice": 2, "cell": {"a": 10.456}, "sites": [["Cu", "8a", 0.125, 0.125, 0.125], ["Mn", "16d", 0.5, 0.5, 0.5], ["Se", "32e", 0.2564, 0.2564, 0.2564]], "relaxed_in": "r²SCAN", "starting_structure": "a calculated one, made by putting other elements into a structure from the Materials Project or the Crystallography Open Database and relaxing it with the learned potential PET-OMat"}, "ground_state": {"method": "r²SCAN", "program": "dft", "energy_above_hull_meV_per_atom": 0, "band_gap_eV": 0.0, "magnetic_order": "ferromagnetic"}, "notes_on_the_results": {"notes": ["It is a half-metal in HSE06: the minority spin has a gap of 1.56 eV, with the Fermi level about 0.3 eV above the gap's lower edge.", "In r²SCAN it isn't a half-metal.", "The remaining notes are on the crystal's structure and ground state.", "The Mn ions lie on a symmetry axis and, by a rough count from the net moment, may have their d level partly filled, and no run started from a Jahn–Teller distortion that alternates from ion to ion. So r²SCAN could have missed a gap that needs such a distortion, or an order of the orbitals or charges."]}, "run_times": {"this_property": ["HSE06 single point with band energies (14 atoms, 4×4×4 k-mesh, bands at 3 k-points, spin-polarised): 85 s on 16 vCPUs (AMD EPYC).", "HSE06 single point with band energies (14 atoms, 4×4×4 k-mesh, bands at 3 k-points, spin-polarised): 56 s on 32 vCPUs (AMD EPYC).", "PBEsol+U single point, 2 runs (14 atoms, 2×2×2 k-mesh, spin-polarised): 4 to 5 s each on 4 vCPUs.", "PBEsol+U search for the lowest filling of the orbitals (14 atoms, 2×2×2 k-mesh, spin-polarised, light settings): 34 s on 4 vCPUs (AMD EPYC 7571).", "Together these used 55 vCPU-minutes."]}}